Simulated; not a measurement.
{"formula": "V4O9", "space_group": "Pnma", "property": "relaxed structure and formation energy", "method": {"name": "r²SCAN+U (U = 1 eV on V)", "program": "dft", "known_error": "On oxides and halides with a U in our tests, it missed measured formation enthalpies by 0.03 eV per atom and volumes by 1% on average. Its competing phases and elements may have used any of our builds. Put on one zero, their energies agreed within 0.13 meV per atom in nine of ten, but about one magnetic run in fifty ended in another state."}, "notes": ["The hull is built from a list of measured and predicted phases of these elements, in the same method. Most of those were relaxed by a learned potential and then loosely by DFT, which in a few left the potential's cell as it was.", "The energies of the metals with a U, and of O₂, F₂ and Cl₂, each have a shift that is fitted to measured formation enthalpies.", "The states at the Fermi level are averaged over about 0.1 eV.", "A label such as V1 counts that element's sites, in the structure's order.", "The formation energy is relative to V's fitted energy and O₂'s fitted energy.", "Our list of phases has no other structure of this formula, so none was compared.", "r²SCAN+U can choose the wrong magnetic order, or give one to a crystal that really has none.", "A U can give moments to a compound with one d electron that really has none, as it does the metal SrVO₃, and VO₂, whose ions really pair."], "caution": "Some of these results are doubtful; see the notes after them.", "values": {"formation_energy_eV_per_atom": -2.366, "energy_above_hull_meV_per_atom": 9, "band_gap_eV": 0.0, "states_at_fermi_level_per_eV_per_atom": 0.1, "unenhanced_sommerfeld_coefficient_mJ_per_K2_per_mol_of_atoms": 0.23, "density_g_per_cm3": 3.82, "volume_Å3_per_atom": 11.62, "magnetic_order": "ferromagnetic", "kind_of_order_is_decided_in_this_method": false, "net_moment_μB_per_formula_unit": 2.0, "dimensions_of_bonding": 3, "is_polar": false, "nearest_neighbours_Å": {"V–O": 1.58}, "neighbours": {"V1": "6 O (1 at 1.60 and 5 at 1.89 to 2.22 Å) [VO₆ octahedron, uneven bonds, angles 74 to 107°]", "V2": "5 O (1 at 1.64 and 4 at 1.90 to 1.96 Å) [VO₅ square pyramid]", "V3 and V4": "6 O (1 at 1.58 to 1.65, 4 at 1.85 to 2.00 and 1 at 2.39 to 2.48 Å) [VO₆ octahedron, uneven bonds, angles 70 to 110°]", "O1": "4 V (2 at 1.89, 1 at 2.22 and 1 at 2.48 Å, the nearest two 147° apart)", "O2 and O4": "2 V (1 at 1.64 to 1.65 and 1 at 1.90 to 1.96 Å) (171 to 175° apart)", "O3, O5, O7 and O9": "3 V at 1.85 to 2.00 Å", "O6": "1 V at 1.58 Å", "O8": "2 V at 1.60 and 2.39 Å (99° apart)"}, "shortest_distances_of_other_pairs_Å": {"V–V": 2.98}, "lowest_mixture_of_other_formulas": [{"formula": "V3O7", "space_group": "C2/c", "share_of_atoms": 0.513, "formation_energy_eV_per_atom": -2.347, "structure_is_from": "the Materials Project"}, {"formula": "V6O13", "space_group": "C2/m", "share_of_atoms": 0.487, "formation_energy_eV_per_atom": -2.405, "structure_is_from": "the Materials Project"}], "energy_above_that_mixture_meV_per_atom": 9, "lower_form_from_a_second_start": {"space_group": "Pnma", "cell": {"a": 17.634, "b": 3.618, "c": 9.574}, "sites": [["V", "4c", 0.0356, 0.25, 0.2168], ["V", "4c", 0.2099, 0.25, 0.0321], ["V", "4c", 0.353, 0.25, 0.296], ["V", "4c", 0.398, 0.25, 0.9453], ["O", "4c", 0.077, 0.25, 0.4124], ["O", "4c", 0.1082, 0.25, 0.1076], ["O", "4c", 0.1554, 0.25, 0.8184], ["O", "4c", 0.2582, 0.25, 0.1782], ["O", "4c", 0.3021, 0.25, 0.4823], ["O", "4c", 0.3064, 0.25, 0.918], ["O", "4c", 0.4106, 0.25, 0.1195], ["O", "4c", 0.4564, 0.25, 0.3775], ["O", "4c", 0.4634, 0.25, 0.7776]]}}, "measured": ["Measured at an unlisted temperature: a = 17.926 Å, b = 3.631 Å and c = 9.396 Å (Acta Chemica Scandinavica 24, 3409, 1970; COD 1528207). The relaxed volume is 1.2% smaller. In the measured cell, the relaxed fractional coordinates put every atom within 0.09 Å of its measured place.", "Measured: density 3.77 g/cm³ (orthorhombic, X-ray density).", "Measured: volume 11.76 Å³/atom (diffraction)."], "structure": {"cell": {"a": 17.733, "b": 3.624, "c": 9.4}, "sites": [["V", "4c", 0.0068, 0.25, 0.2292], ["V", "4c", 0.1838, 0.25, 0.0447], ["V", "4c", 0.3335, 0.25, 0.2952], ["V", "4c", 0.4194, 0.25, 0.96], ["O", "4c", 0.051, 0.25, 0.4501], ["O", "4c", 0.1073, 0.25, 0.1423], ["O", "4c", 0.1557, 0.25, 0.8427], ["O", "4c", 0.2609, 0.25, 0.1852], ["O", "4c", 0.2978, 0.25, 0.4875], ["O", "4c", 0.3337, 0.25, 0.9147], ["O", "4c", 0.4116, 0.25, 0.1565], ["O", "4c", 0.4541, 0.25, 0.4089], ["O", "4c", 0.476, 0.25, 0.7762]], "relaxed_in": "r²SCAN+U (U = 1 eV on V)", "before_relaxation": {"source": "a measured one from the Crystallography Open Database", "space_group": "Pnma", "cell": {"a": 17.926, "b": 3.631, "c": 9.396}, "sites": [["V", "4c", 0.0059, 0.25, 0.2287], ["V", "4c", 0.1831, 0.25, 0.0434], ["V", "4c", 0.3325, 0.25, 0.2947], ["V", "4c", 0.422, 0.25, 0.9615], ["O", "4c", 0.048, 0.25, 0.4523], ["O", "4c", 0.1076, 0.25, 0.1449], ["O", "4c", 0.1543, 0.25, 0.8421], ["O", "4c", 0.2607, 0.25, 0.1876], ["O", "4c", 0.2969, 0.25, 0.4892], ["O", "4c", 0.3361, 0.25, 0.9157], ["O", "4c", 0.4121, 0.25, 0.1599], ["O", "4c", 0.4565, 0.25, 0.4167], ["O", "4c", 0.4767, 0.25, 0.774]]}}, "notes_on_the_results": {"notes": ["DFT took every step of the relaxation. Its relaxation looked for no distortion of lower symmetry, except any that an order of spins or orbitals brings. A separate calculation of its harmonic phonons, in the same method, gave an imaginary mode. That may mean that the crystal would distort at 0 K, but in a metal or a magnet it can also be only an error of that calculation. These values are for the structure as given.", "Through its 5 to 6 O, each V shares edges with 2 to 5 V, and corners with 3 to 4 V (V–O–V 138 to 175°).", "Started from a learned potential's guess instead, DFT relaxes the crystal into another form, with space group Pnma and 11.75 Å³ per atom, which is 3 meV per atom lower. That form is ferromagnetic, with moments of up to 1.00 μB within atomic spheres.", "Neighbours in that form: V1 and V4 have 5 O (2 at 1.64 to 1.68 and 3 at 1.89 to 2.01 Å, the nearest two 107 to 108° apart) [more O from 2.70 Å]. V2 has 6 O (1 at 1.64 and 5 at 1.88 to 2.26 Å) [VO₆ octahedron, uneven bonds, angles 74 to 106°]. V3 has 6 O at 1.83 to 2.02 Å [VO₆ octahedron, uneven bonds, angles 82 to 98°]. O1, O5 and O9 have 3 V at 1.88 to 2.01 Å. O2, O4, O6 and O7 have 2 V (1 at 1.64 to 1.68 and 1 at 1.93 to 2.02 Å) (138 to 163° apart). O3 has 3 V (2 at 1.83 and 1 at 2.26 Å, the nearest two 164° apart). O8 has 2 V at 1.66 and 1.98 Å (124° apart). The shortest V–V distance is 3.07 Å.", "The other values and the later notes are of the crystal, and not of that form.", "The relaxed crystal is itself among the listed phases, one from the Materials Project, and the Materials Project or the COD lists a sample in its space group.", "The magnetic order is undecided, since the lowest states are too close to rank with confidence.", "Occupations of the d shells' natural orbitals, out of 1 for each spin, with U = 1 eV on V: V1, majority 0.60, 0.39, 0.32, 0.29 × 2 and minority 0.36, 0.28 × 2, 0.25, 0.14; V2, majority 0.91, 0.33, 0.32, 0.29, 0.26 and minority 0.28, 0.26, 0.23, 0.22, 0.10; V3, majority 0.61, 0.38, 0.35, 0.34, 0.30 and minority 0.31, 0.30, 0.24, 0.23, 0.14; V4, majority 0.39, 0.37, 0.32 × 2, 0.31 and minority 0.38, 0.32, 0.31, 0.30, 0.17.", "The electrons with a U may settle in several states, and this is the lowest that a search found in this cell.", "The crystal comes out as a metal with its U, which suits insulators: a U favours moments, and an order of charges or orbitals that would open a gap can be missed."]}, "run_times": {"relaxation_and_ground_state": ["The learned potential PET-OMat, first guess at the structure, which DFT may not use (52 atoms): 25 s on 4 vCPUs (Intel Xeon).", "r²SCAN+U single point, 56 runs: from 14 s (52 atoms, 48 k-points, light settings) to 3.6 min (52 atoms, 144 k-points, spin-polarised) on 16 vCPUs (AMD EPYC), summing to 58 min.", "r²SCAN+U single point, 4 runs (52 atoms, 10 k-points, spin-polarised, light settings): 37 to 46 s each on 4 vCPUs (AMD EPYC), summing to 2.6 min.", "r²SCAN+U search for the lowest filling of the orbitals (52 atoms, 6 k-points, spin-polarised, light settings): 8.0 min on 16 vCPUs (AMD EPYC).", "r²SCAN+U search for the lowest filling of the orbitals, 3 runs (52 atoms, 6 k-points, spin-polarised, light settings): 46 to 57 s each on 4 vCPUs (AMD EPYC), summing to 2.6 min.", "r²SCAN+U relaxation, 11 runs (spin-polarised): from 82 s (52 atoms, 36 k-points, 7 steps) to 8.1 min (104 atoms, 36 k-points, 11 steps) on 16 vCPUs (AMD EPYC), summing to 43 min.", "r²SCAN+U single point with band energies, 3 runs (52 atoms, 144 k-points, spin-polarised): from 82 s (bands at 18 k-points) to 1.8 min (bands at 108 k-points) on 16 vCPUs (AMD EPYC), summing to 4.5 min.", "Together these used 31 vCPU-hours."]}}